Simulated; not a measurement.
{"series": "Permittivity and gap: perovskite AZrO₃ with 1 Y for Zr and 1 interstitial H in 8 formula units, in the lowest arrangement found, stress-free", "what_changes": "A", "about": "These values are gathered from the members' own records, and the series may have further members that aren't given here. A pair of members is compared in the methods that have both. The methods disagree on it if two put it in opposite orders, each by more than any stated margin, and it's otherwise too close to tell if one is within that margin. Signs are counted likewise. A percentage is null where the mean size is within the margin. Agreement between methods doesn't show that they're right.", "quantities": [{"quantity": "1000 over the mean static permittivity", "methods_and_checks": ["DFT in VASP at 0 K, in small ordered cells, from structures that the learned potential PET-MAD proposed. Each functional has its own relaxations. A ferroelectric cell's permittivity is that of one frozen domain. So a dopant or strain that makes it more polar can lower it here, and yet raise it at room temperature, by bringing the Curie point nearer. No such permittivity has a check against measurements. Of the checks against measurements that bear on such cells, r²SCAN+rVV10 passed 2 and missed 1, as the members' records say. It missed the check of changes with doping and alloying. A doped cell is one arrangement in one shape of cell, either of which can decide the sign of a change."], "members": [{"member": "Ba", "note": "By formal charges, its ions' shifts give a polarisation in µC/cm² of 2.1 in r²SCAN+rVV10, 2.4 in PBEsol and 2.7 in the LDA. Its own record lists a doubt.", "r²SCAN+rVV10": 22.4, "PBEsol": 19.5, "LDA": 22.2}, {"member": "Sr", "note": "By formal charges, its ions' shifts give a polarisation in µC/cm² of 1.9 in r²SCAN+rVV10, 2.2 in PBEsol and 2.4 in the LDA. Its own record lists a doubt.", "r²SCAN+rVV10": 29.8, "PBEsol": 27.2, "LDA": 31.6}], "agreement": {"margin": 0.4, "all methods": {"on_each_member's_sign": {"agree": 2, "disagree": 0}, "on_each_pair's_order": {"agree": 1, "disagree": 0}}, "PBEsol against r²SCAN+rVV10": {"on_each_member's_sign": {"agree": 2, "disagree": 0}, "on_each_pair's_order": {"agree": 1, "disagree": 0}, "mean_difference": -2.75, "mean_absolute_difference_as_percent_of_the_mean_size": 10.5, "mean_absolute_difference_in_changes_between_members_as_percent_of_their_mean_size": 4.1}, "LDA against r²SCAN+rVV10": {"on_each_member's_sign": {"agree": 2, "disagree": 0}, "on_each_pair's_order": {"agree": 1, "disagree": 0}, "mean_difference": 0.8, "mean_absolute_difference_as_percent_of_the_mean_size": 3.8, "mean_absolute_difference_in_changes_between_members_as_percent_of_their_mean_size": 27.0}}}, {"quantity": "the permittivity between fields of ±1 MV/cm along the most polarisable axis", "methods_and_checks": ["DFT in VASP at 0 K, in small ordered cells, from structures that the learned potential PET-MAD proposed. Each functional has its own relaxations. For such cells it has no check against measurements. A doped cell is one arrangement in one shape of cell, either of which can decide the sign of a change."], "members": [{"member": "Ba", "note": "Its own record lists a doubt.", "r²SCAN+rVV10": 51.9, "PBEsol": 61.0, "LDA": 52.7}, {"member": "Sr", "note": "Its own record lists a doubt.", "r²SCAN+rVV10": 35.5, "PBEsol": 38.8, "LDA": 32.9}], "agreement": {"margin": 1.6, "all methods": {"on_each_member's_sign": {"agree": 2, "disagree": 0}, "on_each_pair's_order": {"agree": 1, "disagree": 0}}, "PBEsol against r²SCAN+rVV10": {"on_each_member's_sign": {"agree": 2, "disagree": 0}, "on_each_pair's_order": {"agree": 1, "disagree": 0}, "mean_difference": 6.2, "mean_absolute_difference_as_percent_of_the_mean_size": 14.2, "mean_absolute_difference_in_changes_between_members_as_percent_of_their_mean_size": 35.4}, "LDA against r²SCAN+rVV10": {"on_each_member's_sign": {"agree": 2, "disagree": 0}, "on_each_pair's_order": {"agree": 1, "disagree": 0}, "mean_difference": -0.9, "mean_absolute_difference_as_percent_of_the_mean_size": 3.9, "mean_absolute_difference_in_changes_between_members_as_percent_of_their_mean_size": 20.7}}}, {"quantity": "the gap, in eV", "methods_and_checks": ["DFT in VASP at 0 K, in small ordered cells, from structures that the learned potential PET-MAD proposed. Each functional has its own relaxations, but for the hybrids and any G₀W₀, which are on the r²SCAN+rVV10 structures. Of the checks against measurements that bear on such cells, HSE06 passed 1 and missed none, as the members' records say. A doped cell is one arrangement in one shape of cell, either of which can decide the sign of a change."], "members": [{"member": "Ba", "note": "Its own record lists a doubt.", "r²SCAN+rVV10": 3.7, "PBEsol": 3.18, "LDA": 3.16, "HSE06": 4.73, "dielectric-dependent hybrid": 5.09}, {"member": "Sr", "note": "Its own record lists a doubt.", "r²SCAN+rVV10": 4.08, "PBEsol": 3.52, "LDA": 3.52, "HSE06": 5.19, "dielectric-dependent hybrid": 5.67}], "agreement": {"margin": 0.02, "all methods": {"on_each_member's_sign": {"agree": 2, "disagree": 0}, "on_each_pair's_order": {"agree": 1, "disagree": 0}}, "PBEsol against r²SCAN+rVV10": {"on_each_member's_sign": {"agree": 2, "disagree": 0}, "on_each_pair's_order": {"agree": 1, "disagree": 0}, "mean_difference": -0.54, "mean_absolute_difference_as_percent_of_the_mean_size": 13.9, "mean_absolute_difference_in_changes_between_members_as_percent_of_their_mean_size": 10.5}, "LDA against r²SCAN+rVV10": {"on_each_member's_sign": {"agree": 2, "disagree": 0}, "on_each_pair's_order": {"agree": 1, "disagree": 0}, "mean_difference": -0.55, "mean_absolute_difference_as_percent_of_the_mean_size": 14.1, "mean_absolute_difference_in_changes_between_members_as_percent_of_their_mean_size": 5.3}, "HSE06 against r²SCAN+rVV10": {"on_each_member's_sign": {"agree": 2, "disagree": 0}, "on_each_pair's_order": {"agree": 1, "disagree": 0}, "mean_difference": 1.07, "mean_absolute_difference_as_percent_of_the_mean_size": 27.5, "mean_absolute_difference_in_changes_between_members_as_percent_of_their_mean_size": 21.1}, "dielectric-dependent hybrid against r²SCAN+rVV10": {"on_each_member's_sign": {"agree": 2, "disagree": 0}, "on_each_pair's_order": {"agree": 1, "disagree": 0}, "mean_difference": 1.49, "mean_absolute_difference_as_percent_of_the_mean_size": 38.3, "mean_absolute_difference_in_changes_between_members_as_percent_of_their_mean_size": 52.6}}}]}